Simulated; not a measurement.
{"material": "Zr₂Ag on SiGe(001)", "family": "metallic compounds on silicon and germanium", "design": {"semiconductor": "SiGe", "face": "(001)", "contact": "Zr2Ag"}, "name": "Zr₂Ag on SiGe(001)", "semiconductor": "SiGe", "semiconductor_face": "(001)", "contact": "Zr2Ag", "contact_structure": "relaxed from COD 1509570", "contact_space_group": "I4/mmm", "spin": "none, so any magnetic order is left out", "terminating_element": null, "segregated_element": null, "method": "Periodic cells of alternating semiconductor and contact, each with two interfaces and its own orientation of the contact, which takes the strain. The learned potential PET-MAD chose each cell's endings and arrangement. Our DFT code then relaxed all but the semiconductor's middle in r²SCAN (PAW, 480 eV). A barrier joins r²SCAN's Fermi level to the bulk's HSE06 band edges through the electrostatic potential in that middle, with spin–orbit coupling in the valence edge. It and the interface energy are means of the cell's two interfaces. The interface energy is against the bulk semiconductor and the strained contact, whose strain energy is the learned potential's, at the chemical potentials given, which are in the middle of any range that is left free, and against the pure element for any added atoms. That with no reservoir has each cell at the potentials that favour it least, of those that the two crystals allow. A relaxation has settled once its forces are under 0.12 eV/Å and the next step promises under 0.03 eV, or once they are under 0.35 eV/Å and two steps have gained under 0.03 eV.", "check_against_measurements": {"summary": "This method failed its comparison with measurements on such contacts. Against published barriers of 12 compound contacts on Si and Ge, half of them sputtered nitrides and most with one reading, it was 0.30 eV off (root mean square). The difference between two contacts was 0.36 eV off, which is worse than the 0.26 eV of predicting none, and had the right sign in only 7 of 18 pairs that differ by 0.2 eV or more. Three of the nitrides, including the worst miss, had an amorphous layer at the interface, which the calculation lacks, but it fails without them too. SiGe and interface energies are unchecked. So these values are this method's, and aren't known to be a real contact's.", "properties": {}}, "notes": ["every interface is clean and at 0 K; the search lets the outer 3 to 4 Å of each crystal mix, which for a reactive metal can take up most or all of the contact, as that may be only 11 Å thick", "the search is short and can miss the lowest arrangement, and the barriers have no image lowering or band bending", "the k-mesh is shifted to leave out the zone's centre, so states at a band's very edge aren't sampled; a negative barrier means that the Fermi level lies in the band, and its size is rough", "VASP supplied the band edges' small steps from the k-mesh to the true extrema, and the spin–orbit shift", "SiGe is an ordered crystal, which stands for the alloy with equal parts"], "caution": "Some of these results are doubtful; see the notes after them.", "electron_barrier_eV": 0.74, "hole_barrier_eV": 0.3, "hse06_band_gap_eV": 1.03, "interface_energy_J_per_m2": -0.78, "interface_energy_with_no_reservoir_J_per_m2": -0.61, "values_are": "means over the cells", "cells_without_a_result": 0, "barrier_standard_error_eV": 0.22, "barrier_standard_error_is": "from the difference between a cell's two interfaces", "chemical_potentials_against_the_elements_eV": {"Si": 0.01, "Ge": 0.01, "Zr": -0.08, "Ag": -0.17}, "cells": [{"contact_face": "(001)", "contact_strains_percent": [-4.9, -4.9], "area_angstrom2": 76.9, "formula": "Ag16Ge45Si43Zr50", "electron_barrier_eV": 0.74, "hole_barrier_eV": 0.3, "interface_energy_J_per_m2": -0.78, "rough_electron_barriers_at_the_semiconductors_upper_and_lower_faces_from_the_field_in_its_middle_eV": [0.52, 0.95], "depth_of_the_deepest_atom_whose_bonding_differs_from_the_bulks_angstrom": 5.7, "k_mesh": [4, 4, 1], "largest_force_eV_per_angstrom": 0.072, "relaxation_settled": true, "thickest_mixed_layer_angstrom": 4.1, "contact_atoms": 66, "contact_atoms_over_3.6_angstrom_from_the_semiconductors": 31, "structure_from_the_learned_potential": {"lattice_angstrom": [[3.921, 7.841, 0.0], [-7.841, 3.921, 0.0], [2.493, 3.511, 41.926]], "species": ["Zr", "Zr", "Zr", "Zr", "Zr", "Zr", "Zr", "Zr", "Ge", "Ge", "Zr", "Zr", "Zr", "Zr", "Zr", "Zr", "Ge", "Si", "Si", "Zr", "Si", "Ge", "Si", "Zr", "Zr", "Zr", "Si", "Ge", "Ge", "Ge", "Ge", "Ge", "Ge", "Si", "Si", "Si", "Si", "Si", "Ge", "Ge", "Ge", "Ge", "Ge", "Si", "Si", "Si", "Si", "Si", "Ge", "Ge", "Ge", "Ge", "Ge", "Si", "Si", "Si", "Si", "Si", "Ge", "Ge", "Ge", "Ge", "Ge", "Si", "Si", "Si", "Si", "Si", "Ge", "Ge", "Ge", "Ge", "Ge", "Si", "Si", "Si", "Si", "Si", "Ge", "Ge", "Ge", "Ge", "Ge", "Si", "Si", "Si", "Si", "Si", "Si", "Ge", "Ge", "Ge", "Ge", "Ge", "Si", "Si", "Ge", "Ge", "Zr", "Si", "Ge", "Si", "Ge", "Ge", "Zr", "Si", "Zr", "Zr", "Zr", "Zr", "Zr", "Zr", "Si", "Si", "Zr", "Zr", "Zr", "Zr", "Zr", "Zr", "Zr", "Zr", "Ag", "Ag", "Ag", "Ag", "Ag", "Ag", "Ag", "Ag", "Zr", "Zr", "Zr", "Zr", "Zr", "Zr", "Zr", "Zr", "Zr", "Zr", "Zr", "Zr", "Zr", "Zr", "Zr", "Zr", "Ag", "Ag", "Ag", "Ag", "Ag", "Ag", "Ag", "Ag"], "cartesian_positions_angstrom": [[-3.106, 4.268, -18.0], [0.971, 2.228, -17.991], [-1.206, 8.177, -17.967], [-2.128, 1.202, -17.999], [-6.121, 3.222, -17.935], [-0.139, 5.336, -17.88], [-3.943, 7.194, -17.501], [2.796, 6.184, -17.477], [-1.102, 3.207, -16.452], [-4.054, 2.298, -16.224], [-4.962, 4.936, -15.62], [0.537, 7.484, -15.51], [1.372, 3.949, -15.505], [-0.164, 0.751, -15.431], [-2.578, 9.372, -15.221], [-1.985, 5.54, -15.078], [2.706, 6.095, -14.479], [-0.856, 3.189, -13.752], [-6.398, 5.884, -13.514], [-3.528, 2.4, -13.4], [-6.025, 3.527, -13.384], [-1.448, 7.714, -13.368], [-3.964, 4.988, -12.958], [0.437, 5.573, -12.97], [-4.432, 7.671, -12.857], [3.281, 7.826, -12.389], [0.674, 3.334, -11.711], [0.475, 7.949, -11.632], [-3.986, 9.564, -10.566], [-3.91, 2.237, -10.518], [-3.977, 6.378, -10.501], [0.017, 5.788, -10.281], [0.015, 1.612, -10.223], [-2.004, 9.799, -9.171], [-2.033, 5.94, -9.071], [-2.006, 2.015, -9.014], [2.028, 5.85, -8.993], [-5.83, 5.854, -8.984], [-1.944, 7.891, -7.672], [-5.859, 3.862, -7.656], [1.956, 7.855, -7.638], [-1.991, 3.973, -7.639], [-5.883, 7.827, -7.592], [-0.001, 7.84, -6.251], [-3.932, 3.911, -6.236], [-3.901, 7.845, -6.248], [0.01, 0.004, -6.261], [-0.021, 3.93, -6.243], [-3.921, 1.96, -4.852], [-3.921, 5.881, -4.852], [-3.921, 9.802, -4.852], [0.0, 1.96, -4.852], [0.0, 5.881, -4.852], [1.96, 5.881, -3.465], [-1.96, 1.96, -3.465], [-1.96, 5.881, -3.465], [-1.96, 9.802, -3.465], [-5.881, 5.881, -3.465], [1.96, 7.841, -2.079], [-1.96, 3.921, -2.079], [-1.96, 7.841, -2.079], [-5.881, 3.921, -2.079], [1.96, 3.921, -2.079], [-3.921, 7.841, -0.693], [0.0, 0.0, -0.693], [0.0, 3.921, -0.693], [0.0, 7.841, -0.693], [-3.921, 3.921, -0.693], [-3.921, 9.802, 0.693], [0.0, 1.96, 0.693], [0.0, 5.881, 0.693], [-3.921, 1.96, 0.693], [-3.921, 5.881, 0.693], [-1.96, 5.881, 2.079], [-1.96, 9.802, 2.079], [-5.881, 5.881, 2.079], [1.96, 5.881, 2.079], [-1.96, 1.96, 2.079], [-1.96, 7.841, 3.465], [-5.881, 3.921, 3.465], [1.96, 3.921, 3.465], [1.96, 7.841, 3.465], [-1.96, 3.921, 3.465], [0.0, 3.921, 4.852], [0.0, 7.841, 4.852], [-3.921, 3.921, 4.852], [-3.921, 7.841, 4.852], [0.0, 0.0, 4.852], [-4.66, 2.767, 7.782], [-0.08, 5.865, 6.206], [-3.173, 1.952, 6.058], [-3.915, 5.909, 6.172], [-4.066, 9.804, 6.315], [-0.066, 1.91, 6.361], [-5.788, 6.009, 7.718], [1.748, 6.034, 7.737], [-2.836, 9.49, 8.522], [-1.222, 0.568, 8.263], [-0.073, 8.05, 8.516], [-2.002, 6.05, 7.604], [-3.973, 4.71, 9.055], [-2.718, 2.538, 9.238], [-5.345, 7.992, 8.946], [-0.522, 3.065, 10.267], [-2.531, 7.1, 9.966], [-7.386, 3.756, 9.996], [0.443, 5.488, 10.537], [-5.892, 5.915, 10.728], [-2.71, 4.173, 11.427], [-1.187, 10.3, 10.762], [2.108, 8.651, 11.091], [-4.455, 9.335, 11.157], [-0.44, 7.813, 11.593], [-3.766, 6.704, 12.212], [-0.509, 2.875, 13.162], [-7.374, 3.797, 13.008], [-1.46, 5.883, 13.372], [-2.482, 8.768, 13.35], [1.447, 6.754, 13.363], [-3.486, 1.867, 13.464], [-4.684, 4.721, 13.671], [2.177, 3.865, 13.629], [-5.569, 2.766, 15.547], [-0.574, 7.746, 15.512], [-1.509, 0.876, 15.423], [-4.458, 9.777, 15.463], [-3.469, 6.815, 15.486], [-2.457, 3.856, 15.418], [0.308, 4.856, 15.541], [-6.65, 5.75, 15.501], [-3.519, 1.877, 17.582], [1.376, 6.774, 17.613], [-7.483, 3.82, 17.629], [-2.571, 8.714, 17.646], [-1.597, 5.793, 17.655], [-0.629, 2.859, 17.632], [-5.499, 7.753, 17.584], [-4.51, 4.816, 17.565], [-5.498, 2.863, 19.796], [-0.579, 7.756, 19.821], [-1.58, 0.882, 19.854], [-4.523, 9.708, 19.859], [-3.564, 6.759, 19.847], [-2.583, 3.827, 19.848], [0.392, 4.81, 19.83], [-6.48, 5.777, 19.789], [-7.368, 3.885, 22.051], [-2.501, 8.787, 21.902], [-3.588, 1.913, 21.943], [1.404, 6.788, 21.953], [-5.534, 7.663, 21.938], [-4.64, 4.773, 22.002], [-1.591, 5.795, 21.896], [-0.554, 2.791, 21.914]]}, "structure_relaxed_in_r2scan": {"lattice_angstrom": [[3.921, 7.841, 0.0], [-7.841, 3.921, 0.0], [2.489, 3.507, 41.972]], "species": ["Zr", "Zr", "Zr", "Zr", "Zr", "Zr", "Zr", "Zr", "Ge", "Ge", "Zr", "Zr", "Zr", "Zr", "Zr", "Zr", "Ge", "Si", "Si", "Zr", "Si", "Ge", "Si", "Zr", "Zr", "Zr", "Si", "Ge", "Ge", "Ge", "Ge", "Ge", "Ge", "Si", "Si", "Si", "Si", "Si", "Ge", "Ge", "Ge", "Ge", "Ge", "Si", "Si", "Si", "Si", "Si", "Ge", "Ge", "Ge", "Ge", "Ge", "Si", "Si", "Si", "Si", "Si", "Ge", "Ge", "Ge", "Ge", "Ge", "Si", "Si", "Si", "Si", "Si", "Ge", "Ge", "Ge", "Ge", "Ge", "Si", "Si", "Si", "Si", "Si", "Ge", "Ge", "Ge", "Ge", "Ge", "Si", "Si", "Si", "Si", "Si", "Si", "Ge", "Ge", "Ge", "Ge", "Ge", "Si", "Si", "Ge", "Ge", "Zr", "Si", "Ge", "Si", "Ge", "Ge", "Zr", "Si", "Zr", "Zr", "Zr", "Zr", "Zr", "Zr", "Si", "Si", "Zr", "Zr", "Zr", "Zr", "Zr", "Zr", "Zr", "Zr", "Ag", "Ag", "Ag", "Ag", "Ag", "Ag", "Ag", "Ag", "Zr", "Zr", "Zr", "Zr", "Zr", "Zr", "Zr", "Zr", "Zr", "Zr", "Zr", "Zr", "Zr", "Zr", "Zr", "Zr", "Ag", "Ag", "Ag", "Ag", "Ag", "Ag", "Ag", "Ag"], "cartesian_positions_angstrom": [[-3.144, 4.304, -18.07], [0.986, 2.219, -17.969], [-1.191, 8.207, -17.901], [-2.14, 1.196, -18.06], [-6.112, 3.234, -17.879], [-0.152, 5.363, -17.893], [-3.929, 7.244, -17.444], [2.806, 6.208, -17.455], [-1.145, 3.208, -16.484], [-3.951, 2.36, -16.175], [-4.934, 4.975, -15.579], [0.562, 7.484, -15.542], [1.34, 3.974, -15.553], [-0.189, 0.77, -15.402], [-2.542, 9.438, -15.166], [-1.974, 5.567, -15.05], [2.715, 6.075, -14.477], [-0.844, 3.236, -13.724], [-6.433, 5.945, -13.509], [-3.496, 2.45, -13.304], [-5.99, 3.605, -13.398], [-1.39, 7.758, -13.391], [-3.944, 5.017, -12.902], [0.433, 5.6, -12.98], [-4.473, 7.694, -12.86], [3.332, 7.693, -12.351], [0.666, 3.405, -11.669], [0.515, 7.946, -11.626], [-3.992, 9.533, -10.519], [-3.908, 2.213, -10.459], [-3.98, 6.395, -10.48], [0.024, 5.801, -10.276], [-0.011, 1.622, -10.252], [-1.998, 9.773, -9.134], [-2.036, 5.921, -9.071], [-2.0, 2.004, -8.99], [2.012, 5.837, -8.96], [-5.855, 5.841, -8.996], [-1.954, 7.867, -7.651], [-5.859, 3.858, -7.651], [1.96, 7.85, -7.621], [-1.992, 3.96, -7.627], [-5.894, 7.801, -7.582], [-0.002, 7.834, -6.243], [-3.931, 3.912, -6.231], [-3.91, 7.84, -6.239], [0.012, 0.005, -6.251], [-0.025, 3.929, -6.233], [-3.921, 1.96, -4.852], [-3.921, 5.881, -4.852], [-3.921, 9.802, -4.852], [0.0, 1.96, -4.852], [0.0, 5.881, -4.852], [1.96, 5.881, -3.465], [-1.96, 1.96, -3.465], [-1.96, 5.881, -3.465], [-1.96, 9.802, -3.465], [-5.881, 5.881, -3.465], [1.96, 7.841, -2.079], [-1.96, 3.921, -2.079], [-1.96, 7.841, -2.079], [-5.881, 3.921, -2.079], [1.96, 3.921, -2.079], [-3.921, 7.841, -0.693], [0.0, 0.0, -0.693], [0.0, 3.921, -0.693], [0.0, 7.841, -0.693], [-3.921, 3.921, -0.693], [-3.921, 9.802, 0.693], [0.0, 1.96, 0.693], [0.0, 5.881, 0.693], [-3.921, 1.96, 0.693], [-3.921, 5.881, 0.693], [-1.96, 5.881, 2.079], [-1.96, 9.802, 2.079], [-5.881, 5.881, 2.079], [1.96, 5.881, 2.079], [-1.96, 1.96, 2.079], [-1.96, 7.841, 3.465], [-5.881, 3.921, 3.465], [1.96, 3.921, 3.465], [1.96, 7.841, 3.465], [-1.96, 3.921, 3.465], [0.0, 3.921, 4.852], [0.0, 7.841, 4.852], [-3.921, 3.921, 4.852], [-3.921, 7.841, 4.852], [0.0, 0.0, 4.852], [-4.66, 2.718, 7.805], [-0.097, 5.87, 6.214], [-3.16, 1.948, 6.078], [-3.922, 5.908, 6.15], [-4.062, 9.8, 6.301], [-0.065, 1.893, 6.36], [-5.787, 5.988, 7.676], [1.775, 6.027, 7.699], [-2.821, 9.438, 8.499], [-1.226, 0.567, 8.234], [-0.047, 7.984, 8.511], [-2.056, 6.102, 7.599], [-4.025, 4.72, 9.006], [-2.746, 2.499, 9.261], [-5.426, 7.972, 8.93], [-0.535, 3.078, 10.174], [-2.488, 7.107, 9.991], [-7.387, 3.776, 9.941], [0.479, 5.447, 10.662], [-5.904, 5.914, 10.734], [-2.703, 4.193, 11.391], [-1.199, 10.299, 10.746], [2.112, 8.646, 11.088], [-4.414, 9.29, 11.109], [-0.442, 7.82, 11.614], [-3.777, 6.697, 12.208], [-0.484, 2.855, 13.098], [-7.358, 3.819, 12.944], [-1.45, 5.884, 13.385], [-2.476, 8.776, 13.346], [1.494, 6.799, 13.369], [-3.445, 1.882, 13.459], [-4.702, 4.686, 13.639], [2.111, 3.927, 13.537], [-5.583, 2.78, 15.551], [-0.588, 7.76, 15.495], [-1.463, 0.9, 15.437], [-4.449, 9.756, 15.463], [-3.527, 6.809, 15.44], [-2.45, 3.856, 15.413], [0.315, 4.832, 15.549], [-6.611, 5.783, 15.475], [-3.525, 1.886, 17.597], [1.378, 6.775, 17.602], [-7.454, 3.834, 17.659], [-2.567, 8.718, 17.67], [-1.594, 5.801, 17.655], [-0.599, 2.868, 17.657], [-5.497, 7.744, 17.62], [-4.512, 4.83, 17.592], [-5.487, 2.864, 19.85], [-0.566, 7.763, 19.823], [-1.595, 0.883, 19.86], [-4.536, 9.723, 19.865], [-3.547, 6.763, 19.859], [-2.577, 3.83, 19.842], [0.393, 4.831, 19.843], [-6.472, 5.783, 19.854], [-7.37, 3.873, 22.114], [-2.534, 8.794, 21.923], [-3.588, 1.95, 22.019], [1.408, 6.797, 22.0], [-5.508, 7.668, 21.994], [-4.608, 4.784, 22.06], [-1.63, 5.792, 21.966], [-0.57, 2.79, 21.937]]}}], "notes_on_the_results": {"notes": ["at hole barriers under 0.13 eV the Fermi level is inside r²SCAN's own valence band, whose holes may hold the barrier up", "in its cell the two crystals have mixed, so the interface isn't abrupt: the barrier there is that of the mixed layer found, and not of the contact's own crystal and face, and the interface energy includes the heat of that reaction, as far as this thin cell and short search let it go", "the search could add or remove atoms at the chemical potentials given, as if from a reservoir, and the interface energy includes what that gained; had the two crystals been their only source, with pure elements left over, the same cells would give −0.61 J/m², or less if those elements reacted in turn"]}, "run_times": ["structure search with the learned potential PET-MAD (154 atoms): 571 s on 16 vCPUs (AMD EPYC).", "r²SCAN relaxation in our DFT code (154 atoms): 215 s on 16 vCPUs (AMD EPYC).", "r²SCAN single point in our DFT code (154 atoms): 243 s on 60 vCPUs (AMD EPYC)."]}